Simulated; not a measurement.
{"subject": "A step of wet etching: the Si–Si bond of Si(AsH₂)(SiH₃)(OH)–SiH₃, attacked in water by water, with 3 further water molecules", "context": "The cluster is a free molecule that stands for one site of silicon with arsenic, with no lattice to hold it. The etchant is met in rinses and every aqueous bath. Clusters and etchants are crossed systematically, so this needn't be a workable etch, and one step's rate isn't a film's etch rate.", "cluster_smiles": "O[Si:1]([SiH3])([AsH2])[SiH3:2]", "etchant_smiles": "[OH2:3]", "numbered_atoms": "1 is the centre, 2 leaves it, and 3 or an atom like it attacks. Protons on N, O, S and halogens are free to move, so the names are of the starting forms.", "total_charge": 0, "method": {"search": "A learned potential (OrbMol-v2), with a correction for the solvent that we fitted to DFT, searched at random for the complexes, intermediates and saddles, with protons passing directly or by way of the other molecules. It kept only paths on which the named etchant breaks the named bond, though a water may bind the centre too, and which leave the cluster's other bonds whole. So an attack by another of the molecules, on another bond or on a capping group may be faster. Most of that search ran on a quicker network that we taught to copy the potential, which then refined the lowest. All structures are closed shells, so no path by way of radicals, or of the solid's own electrons and holes, was searched.", "structures_and_vibrations": "B3LYP-D4 in PySCF, in a C-PCM continuum of water with SMD's radii (but at least 2 Å for metals), then converged the lowest candidates, followed each saddle downhill to both its ends by relaxations in short steps, and gave the vibrations, by differences of its forces. Its basis is def2-SVP on H to F, and def2-TZVP on heavier atoms without the main groups' f functions, with diffuse functions on N, chalcogens and halogens. Every structure, vibration and energy here is from DFT or beyond. ", "energies": "Final energies are single points by PySCF, in the def2-TZVPD basis with density fitting, in SMD's continuum of water at 25 °C, with SMD18's radii for Br and I and at least 2 Å for each metal. Elements past Kr have def2's scalar-relativistic core potentials, and there is no other relativity, no spin–orbit coupling and no counterpoise correction. The second continuum is C-PCM, with 1.2 times the van der Waals radii (1.32 Å for H, and at least 2.4 Å for metals) and no surface tensions. The values in a vacuum are on the same structures. There most ions with two or more negative charges don't bind their last electrons, which only the basis holds in. CCSD(T) is a composite estimate of its basis limit in a vacuum, with ωB97M-V's solvation energy added: Hartree–Fock in quadruple zeta, MP2's correlation extrapolated from triple and quadruple zeta (both by PySCF), and Psi4's DLPNO-CCSD(T) less its local MP2 in triple zeta, with its normal cut-offs, but for a tight one on pairs and looser ones on triples. The bases are jun-cc-pV(n+d)Z for H, B to F and Al to Cl, cc-pwCVnZ for the d block, and aug-cc-pwCVnZ less its highest diffuse shell for the heavier p block, with core potentials from Cu on. The d block's outer cores and the heavier p block's d shells are correlated, and other cores are frozen. On 14 small reactions of ours, the local approximation was 0.014 eV (0.6% of their mean size) from canonical CCSD(T) on average, and at most 0.04 eV (3%), and bound every complex a little too weakly.", "charges_and_bond_orders": "Charges, Wiberg's bond orders (both in intrinsic atomic orbitals) and frontier levels are ωB97M-V's in SMD. Atoms are numbered by their lines in that point's own structure, and angles are in degrees.", "free_energies": "A free energy adds to each method's energy the zero-point and thermal terms of a rigid rotor and harmonic oscillator, with Grimme's free-rotor entropy for soft modes, at 1 mol/L. Each state is the lowest arrangement that was found for it, with no symmetry number or entropy of conformers, so values are for one bond. Changes of conformer and of hydrogen bonds, the moves of protons away from an intermediate's centre or within the reactants' and products' complexes, and a metal's uptake of water are all taken to be fast.", "barriers_and_rates": "The barrier is the largest rise in free energy along the path, from the separate reactants, their complex, or any intermediate that is reached before that rise's top. B3LYP-D4, with estimated thermal terms, judges which minima off the path are so reached. But where such a minimum seemed deep enough to raise the barrier, and its way in lay within about 30 kJ/mol of that top, ωB97M-V at 25 °C settles it for all methods. Every method's barrier is along the path that is lowest by ωB97M-V, which needn't be its own lowest. Rates are Eyring's, with no tunnelling or recrossing. The continuum is that of pure water at 25 °C at every temperature, which is a rough stand-in for a hot or concentrated bath, and its own entropy is counted in the energy. Bringing molecules together costs a gas's entropy here, so a barrier from the separate reactants probably grows too fast with temperature, by roughly 15 kJ/mol in 100 K, and these rates give no reliable activation energy."}, "known_errors": "These calculations missed their check against measurements, in every method. On 31 measured rates of molecules in water, ωB97M-V's barriers are 13 kJ/mol (17%) off on average, which is over a hundredfold in rate. It orders 49 of 53 clearly different pairs of molecules' rates rightly, but its differences are about as far off as the measured ones are large. Against 19 etch rates of Si, Ge and their compounds, each taken as one site's barrier, it's 27 kJ/mol (30%) off, and orders only 16 of 21 clear pairs rightly, so it doesn't predict selectivities. Its 22 activation energies are 30 kJ/mol (51%) too low on average. No molecule tested an oxidation, fluoride's attack on Si, or any bond of Si or Ge but Si–O, and nothing tested HfO₂, ZrO₂, a low-k film or any III–V compound but AlN. For Si–Si and Si–H bonds, ωB97M-V's barriers are 4 kJ/mol (5%) off on average against five etch rates of silicon, in baths with no oxidant. In our own tests, three new searches in place of the one, with an earlier and less thorough way of following them up, moved 102 barriers by 4 kJ/mol (6%) on average, 13 of them by over 10, and by at most 26. Converging and vibrating the structures again in a triple-zeta basis on every atom moved 21 smaller cases' barriers by 1.2 kJ/mol (1.4%) on average, and by at most 4. The forces leave out the grid's response. Adding it, on a finer grid, moved 34 structures' free energies by 0.3 kJ/mol on average (0.4% of a typical barrier), and by at most 3.", "separate_reactants": {"about": "The zero of every level is the cluster alone at 1 mol/L, and the etchant together with its waters at 13.8 mol/L, which is pure water's 55.3 shared among such clusters, each in the continuum.", "cluster": {"centre": "Si2", "centre's_charge": 0.63, "centre's_neighbours": [{"atoms": "Si2–Si4", "group": "SiH₃, which leaves", "length_ang": 2.354, "bond_order": 0.95, "charge": 0.35}, {"atoms": "Si2–O1", "group": "OH", "length_ang": 1.679, "bond_order": 0.74, "charge": -0.9, "hydrogen_bonds_accepted": 0, "angle_from_the_leaving_atom": 111}, {"atoms": "Si2–Si3", "group": "SiH₃", "length_ang": 2.343, "bond_order": 0.96, "charge": 0.38, "angle_from_the_leaving_atom": 112}, {"atoms": "Si2–As5", "group": "AsH₂", "length_ang": 2.394, "bond_order": 0.95, "charge": -0.07, "angle_from_the_leaving_atom": 107}], "highest_filled_eV": -8.806, "lowest_empty_eV": 0.796}, "etchant_with_its_waters": {"molecules": "4 H₂O", "highest_filled_eV": -11.552}}, "mechanism": "direct: no adduct of the new group was found to lie on the path", "lowest_path_found": [{"point": "the reactants' complex", "molecules": "AsSi₃H₉O + 4 H₂O", "free_energy_at_25_C_kJ_per_mol": {"ωB97M-V": 14.2, "PBE0-D3(BJ)": 7.4, "r²SCAN-D4": 9.7, "LC-ωPBE-D3(BJ)": 11.5, "ωB97M-V in C-PCM": 15.9}, "energy_without_thermal_terms_by_ωB97M-V_kJ_per_mol": -32.6, "centre": "Si2", "centre's_charge": 0.61, "centre's_neighbours": [{"atoms": "Si2–Si5", "group": "SiH₃, which leaves", "length_ang": 2.343, "bond_order": 0.97, "charge": 0.38}, {"atoms": "Si2–O1", "group": "OH", "length_ang": 1.673, "bond_order": 0.74, "charge": -0.89, "hydrogen_bonds_accepted": 1, "angle_from_the_leaving_atom": 106}, {"atoms": "Si2–Si3", "group": "SiH₃", "length_ang": 2.352, "bond_order": 0.96, "charge": 0.36, "angle_from_the_leaving_atom": 113}, {"atoms": "Si2–As4", "group": "AsH₂", "length_ang": 2.396, "bond_order": 0.94, "charge": -0.07, "angle_from_the_leaving_atom": 110}], "imaginary_modes_counted_as_real_per_cm": ["10i"]}, {"point": "saddle 1", "what": "Between the two ends of its descents, Si2–O7 forms, Si2–Si5 breaks and H26 moves from O7 to O9.", "unstable_mode_per_cm": "76i", "that_mode_mostly_changes": ["Si2–Si5"], "free_energy_at_25_C_kJ_per_mol": {"ωB97M-V": 109.0, "PBE0-D3(BJ)": 107.6, "r²SCAN-D4": 105.9, "LC-ωPBE-D3(BJ)": 122.4, "ωB97M-V in C-PCM": 119.9}, "energy_without_thermal_terms_by_ωB97M-V_kJ_per_mol": 58.7, "centre": "Si2", "centre's_charge": 1.1, "centre's_neighbours": [{"atoms": "Si2–Si5", "group": "SiH₃, which leaves", "length_ang": 3.391, "bond_order": 0.18, "charge": -0.26}, {"atoms": "Si2–O1", "group": "OH", "length_ang": 1.676, "bond_order": 0.7, "charge": -0.88, "hydrogen_bonds_accepted": 1, "angle_from_the_leaving_atom": 74}, {"atoms": "Si2–Si3", "group": "SiH₃", "length_ang": 2.341, "bond_order": 0.93, "charge": 0.34, "angle_from_the_leaving_atom": 74}, {"atoms": "Si2–As4", "group": "AsH₂", "length_ang": 2.381, "bond_order": 0.91, "charge": -0.11, "angle_from_the_leaving_atom": 83}, {"atoms": "Si2–O7", "group": "OH", "length_ang": 1.708, "bond_order": 0.65, "charge": -0.86, "hydrogen_bonds_accepted": 1, "angle_from_the_leaving_atom": 170}]}, {"point": "intermediate 1", "what": "an intermediate with the bond broken and a new group on the centre", "molecules": "AsSi₂H₇O₂ + SiH₃⁻ + H₃O⁺ + 2 H₂O", "free_energy_at_25_C_kJ_per_mol": {"ωB97M-V": 94.4, "PBE0-D3(BJ)": 91.4, "r²SCAN-D4": 84.5, "LC-ωPBE-D3(BJ)": 106.3, "ωB97M-V in C-PCM": 106.9}, "energy_without_thermal_terms_by_ωB97M-V_kJ_per_mol": 53.1, "centre": "Si2", "centre's_charge": 1.13, "centre's_neighbours": [{"atoms": "Si2–Si5", "group": "SiH₃, which leaves", "length_ang": 4.115, "bond_order": 0, "charge": -0.23}, {"atoms": "Si2–O1", "group": "OH", "length_ang": 1.68, "bond_order": 0.7, "charge": -0.87, "hydrogen_bonds_accepted": 1, "angle_from_the_leaving_atom": 109}, {"atoms": "Si2–Si3", "group": "SiH₃", "length_ang": 2.352, "bond_order": 0.92, "charge": 0.32, "angle_from_the_leaving_atom": 69}, {"atoms": "Si2–As4", "group": "AsH₂", "length_ang": 2.37, "bond_order": 0.95, "charge": -0.07, "angle_from_the_leaving_atom": 143}, {"atoms": "Si2–O7", "group": "OH", "length_ang": 1.65, "bond_order": 0.78, "charge": -0.9, "hydrogen_bonds_accepted": 1, "angle_from_the_leaving_atom": 46}]}, {"point": "saddle 2", "what": "Between the two ends of its descents, H21 moves from O7 to Si5, H22 moves from O8 to O7 and H23 moves from O9 to O8.", "unstable_mode_per_cm": "459i", "that_mode_mostly_changes": ["O9–H23", "O8–H23"], "free_energy_at_25_C_kJ_per_mol": {"ωB97M-V": 91.1, "PBE0-D3(BJ)": 86.3, "r²SCAN-D4": 77.9, "LC-ωPBE-D3(BJ)": 101.3, "ωB97M-V in C-PCM": 101.4}, "energy_without_thermal_terms_by_ωB97M-V_kJ_per_mol": 56.9, "note": "By ωB97M-V, with the thermal terms, it lies under a neighbouring minimum, and so is no barrier from that side.", "centre": "Si2", "centre's_charge": 1.13, "centre's_neighbours": [{"atoms": "Si2–Si5", "group": "SiH₃, which leaves", "length_ang": 4.104, "bond_order": 0, "charge": -0.2}, {"atoms": "Si2–O1", "group": "OH", "length_ang": 1.678, "bond_order": 0.71, "charge": -0.87, "hydrogen_bonds_accepted": 1, "angle_from_the_leaving_atom": 109}, {"atoms": "Si2–Si3", "group": "SiH₃", "length_ang": 2.352, "bond_order": 0.92, "charge": 0.32, "angle_from_the_leaving_atom": 69}, {"atoms": "Si2–As4", "group": "AsH₂", "length_ang": 2.37, "bond_order": 0.95, "charge": -0.07, "angle_from_the_leaving_atom": 143}, {"atoms": "Si2–O7", "group": "OH", "length_ang": 1.652, "bond_order": 0.77, "charge": -0.89, "hydrogen_bonds_accepted": 1, "angle_from_the_leaving_atom": 45}], "other_changing_bonds": [{"atoms": "O7–H21", "length_ang": 1.075, "bond_order": 0.57}, {"atoms": "O7–H22", "length_ang": 1.553, "bond_order": 0.17}, {"atoms": "O8–H22", "length_ang": 1.022, "bond_order": 0.66}, {"atoms": "O8–H23", "length_ang": 1.183, "bond_order": 0.44}, {"atoms": "O9–H23", "length_ang": 1.237, "bond_order": 0.39}]}, {"point": "the products' complex", "molecules": "AsSi₂H₇O₂ + SiH₄ + 3 H₂O", "free_energy_at_25_C_kJ_per_mol": {"ωB97M-V": -79.9, "PBE0-D3(BJ)": -60.1, "r²SCAN-D4": -71.4, "LC-ωPBE-D3(BJ)": -69.6, "ωB97M-V in C-PCM": -78.0}, "energy_without_thermal_terms_by_ωB97M-V_kJ_per_mol": -121.1, "centre": "Si2", "centre's_charge": 1.17, "centre's_neighbours": [{"atoms": "Si2–Si5", "group": "SiH₄, which leaves", "length_ang": 4.273, "bond_order": 0, "charge": 0.57}, {"atoms": "Si2–O1", "group": "OH", "length_ang": 1.651, "bond_order": 0.78, "charge": -0.93, "hydrogen_bonds_accepted": 0}, {"atoms": "Si2–Si3", "group": "SiH₃", "length_ang": 2.344, "bond_order": 0.94, "charge": 0.34}, {"atoms": "Si2–As4", "group": "AsH₂", "length_ang": 2.39, "bond_order": 0.88, "charge": -0.14}, {"atoms": "Si2–O7", "group": "OH", "length_ang": 1.648, "bond_order": 0.77, "charge": -0.92, "hydrogen_bonds_accepted": 0}]}], "barrier": {"at_25_C_kJ_per_mol": {"ωB97M-V": 109.0, "PBE0-D3(BJ)": 107.6, "r²SCAN-D4": 105.9, "LC-ωPBE-D3(BJ)": 122.4, "ωB97M-V in C-PCM": 119.9}, "range_over_the_methods_kJ_per_mol": 16.5, "that_range_as_percent_of_ωB97M-V's_barrier": 15, "by_ωB97M-V_it_runs": "from the separate reactants to saddle 1", "its_parts_by_ωB97M-V_kJ_per_mol": {"energy_in_a_vacuum": 124.7, "the_continuum": -66.0, "zero_point_energy": 3.3, "thermal_enthalpy": -2.3, "minus_T_times_entropy": 49.3}, "the_same_rise_by_the_structures'_B3LYP-D4_kJ_per_mol": 119.0}, "rates": [{"celsius": 25, "barrier_by_ωB97M-V_kJ_per_mol": 109.0, "log10_of_the_rate_per_second_in_pure_water": {"ωB97M-V": -6.3, "PBE0-D3(BJ)": -6.1, "r²SCAN-D4": -5.8, "LC-ωPBE-D3(BJ)": -8.7, "ωB97M-V in C-PCM": -8.2}}, {"celsius": 80, "barrier_by_ωB97M-V_kJ_per_mol": 118.6, "log10_of_the_rate_per_second_in_pure_water": {"ωB97M-V": -4.7, "PBE0-D3(BJ)": -4.5, "r²SCAN-D4": -4.2, "LC-ωPBE-D3(BJ)": -6.7, "ωB97M-V in C-PCM": -6.3}}, {"celsius": 160, "barrier_by_ωB97M-V_kJ_per_mol": 132.7, "log10_of_the_rate_per_second_in_pure_water": {"ωB97M-V": -3.0, "PBE0-D3(BJ)": -2.9, "r²SCAN-D4": -2.7, "LC-ωPBE-D3(BJ)": -4.7, "ωB97M-V in C-PCM": -4.3}}], "another_path": {"mechanism": "associative: the centre takes a new group, and the bond breaks afterwards", "points": ["the reactants' complex", {"point": "saddle 3", "what": "Between the two ends of its descents, Si2–O7 forms, H20 moves from O6 to O8 and H22 moves from O7 to O6.", "unstable_mode_per_cm": "521i", "that_mode_mostly_changes": ["O6–H20", "O8–H20"], "free_energy_at_25_C_kJ_per_mol": {"ωB97M-V": 85.9, "PBE0-D3(BJ)": 77.9, "r²SCAN-D4": 70.5, "LC-ωPBE-D3(BJ)": 83.5, "ωB97M-V in C-PCM": 89.0}, "energy_without_thermal_terms_by_ωB97M-V_kJ_per_mol": 35.8, "note": "By ωB97M-V, with the thermal terms, it lies under a neighbouring minimum, and so is no barrier from that side.", "centre": "Si2", "centre's_charge": 0.86, "centre's_neighbours": [{"atoms": "Si2–Si5", "group": "SiH₃, which leaves", "length_ang": 2.348, "bond_order": 0.93, "charge": 0.33}, {"atoms": "Si2–O1", "group": "OH", "length_ang": 1.716, "bond_order": 0.65, "charge": -0.87, "hydrogen_bonds_accepted": 1, "angle_from_the_leaving_atom": 121}, {"atoms": "Si2–Si3", "group": "SiH₃", "length_ang": 2.353, "bond_order": 0.92, "charge": 0.29, "angle_from_the_leaving_atom": 116}, {"atoms": "Si2–As4", "group": "AsH₂", "length_ang": 2.654, "bond_order": 0.59, "charge": -0.36, "angle_from_the_leaving_atom": 90}, {"atoms": "Si2–O7", "group": "OH", "length_ang": 1.819, "bond_order": 0.48, "charge": -0.89, "hydrogen_bonds_accepted": 1, "angle_from_the_leaving_atom": 97}], "other_changing_bonds": [{"atoms": "O6–H20", "length_ang": 1.242, "bond_order": 0.39}, {"atoms": "O6–H22", "length_ang": 1.029, "bond_order": 0.65}, {"atoms": "O7–H22", "length_ang": 1.542, "bond_order": 0.19}, {"atoms": "O8–H20", "length_ang": 1.179, "bond_order": 0.45}]}, {"point": "intermediate 2", "what": "an adduct", "molecules": "AsSi₃H₁₀O₂⁻ + H₃O⁺ + 2 H₂O", "free_energy_at_25_C_kJ_per_mol": {"ωB97M-V": 88.5, "PBE0-D3(BJ)": 81.9, "r²SCAN-D4": 75.0, "LC-ωPBE-D3(BJ)": 87.4, "ωB97M-V in C-PCM": 92.5}, "energy_without_thermal_terms_by_ωB97M-V_kJ_per_mol": 33.6, "centre": "Si2", "centre's_charge": 0.87, "centre's_neighbours": [{"atoms": "Si2–Si5", "group": "SiH₃, which leaves", "length_ang": 2.347, "bond_order": 0.93, "charge": 0.33}, {"atoms": "Si2–O1", "group": "OH", "length_ang": 1.718, "bond_order": 0.65, "charge": -0.86, "hydrogen_bonds_accepted": 1, "angle_from_the_leaving_atom": 121}, {"atoms": "Si2–Si3", "group": "SiH₃", "length_ang": 2.352, "bond_order": 0.92, "charge": 0.29, "angle_from_the_leaving_atom": 116}, {"atoms": "Si2–As4", "group": "AsH₂", "length_ang": 2.674, "bond_order": 0.57, "charge": -0.37, "angle_from_the_leaving_atom": 90}, {"atoms": "Si2–O7", "group": "OH", "length_ang": 1.803, "bond_order": 0.5, "charge": -0.9, "hydrogen_bonds_accepted": 1, "angle_from_the_leaving_atom": 98}]}, {"point": "held point 1", "what": "No clearly lower saddle was found for this part, in which Si2–Si5 breaks. So B3LYP-D4 held that bond at a series of lengths, and relaxed each structure from its neighbour, starting from an arrangement that the learned potential had searched for. This is that scan's highest point.", "scan's_lengths_ang": [2.44, 2.58, 2.74, 2.9, 3.06, 3.23, 3.39], "scan's_B3LYP-D4_energies_above_a_minimum_with_the_bond_whole_kJ_per_mol": [6.0, 6.2, 9.8, 13.5, 17.2, 19.0, 19.0], "free_energy_at_25_C_kJ_per_mol": {"ωB97M-V": 109.3, "PBE0-D3(BJ)": 105.0, "r²SCAN-D4": 104.2, "LC-ωPBE-D3(BJ)": 120.3, "ωB97M-V in C-PCM": 118.7}, "energy_without_thermal_terms_by_ωB97M-V_kJ_per_mol": 56.5, "centre": "Si2", "centre's_charge": 1.06, "centre's_neighbours": [{"atoms": "Si2–Si5", "group": "SiH₃, which leaves", "length_ang": 3.228, "bond_order": 0.26, "charge": -0.22}, {"atoms": "Si2–O1", "group": "OH", "length_ang": 1.695, "bond_order": 0.67, "charge": -0.85, "hydrogen_bonds_accepted": 1, "angle_from_the_leaving_atom": 80}, {"atoms": "Si2–Si3", "group": "SiH₃", "length_ang": 2.335, "bond_order": 0.94, "charge": 0.34, "angle_from_the_leaving_atom": 76}, {"atoms": "Si2–As4", "group": "AsH₂", "length_ang": 2.379, "bond_order": 0.91, "charge": -0.1, "angle_from_the_leaving_atom": 79}, {"atoms": "Si2–O7", "group": "OH", "length_ang": 1.709, "bond_order": 0.63, "charge": -0.88, "hydrogen_bonds_accepted": 1, "angle_from_the_leaving_atom": 173}], "other_imaginary_modes_counted_as_real_per_cm": ["66i"]}, "intermediate 1", "saddle 2", "the products' complex"], "barrier_at_25_C_kJ_per_mol": {"ωB97M-V": 109.3, "PBE0-D3(BJ)": 105.0, "r²SCAN-D4": 104.2, "LC-ωPBE-D3(BJ)": 120.3, "ωB97M-V in C-PCM": 118.7}}, "net_reaction": {"about": "That bond's reaction with the neutral reagent, between separate molecules in the continuum with no explicit water, each at 1 mol/L but for water, which is pure. Against eight measured equilibria, ωB97M-V's net reactions are 28 kJ/mol (109%) too favourable for the four in which HF replaces a borate's OH, and 6 (47%) off on average for the rest.", "smiles": "O + O[Si]([SiH3])([SiH3])[AsH2] >> O[Si](O)([SiH3])[AsH2] + [SiH4]", "free_energy_at_25_C_kJ_per_mol": {"ωB97M-V": -105.9, "PBE0-D3(BJ)": -82.8, "r²SCAN-D4": -97.8, "LC-ωPBE-D3(BJ)": -91.2, "CCSD(T)": -98.9, "ωB97M-V in C-PCM": -110.7}, "energy_without_thermal_terms_by_ωB97M-V_kJ_per_mol": -90.4}, "other_saddles_or_held_points": {"about": "These are the structures' own B3LYP-D4 energies, with no thermal terms, above the reactants' complex. None is on the paths above.", "list": [{"between": ["the products' complex", "intermediate 2"], "is_a_saddle": true, "energy_kJ_per_mol": 104.7, "changing_bonds_ang": ["Si–Si 3.32", "Si–H 2.56"]}, {"between": ["the reactants' complex", "an adduct"], "is_a_saddle": true, "energy_kJ_per_mol": 107.8, "changing_bonds_ang": ["O–H 1.25", "O–H 1.86", "O–H 1.17"]}, {"between": ["the reactants' complex", "the products' complex"], "is_a_saddle": true, "energy_kJ_per_mol": 124.6, "changing_bonds_ang": ["Si–Si 3.03"]}, {"between": ["intermediate 1", "an adduct"], "is_a_saddle": true, "energy_kJ_per_mol": 126.1, "changing_bonds_ang": ["Si–Si 3.56", "O–H 1.05", "O–H 1.48"]}]}, "starts_in_the_search": 9128, "series": ["Si(SiH₃)(OH)R–SiH₃, in which what changes is the group R on the centre", "Si(AsH₂)(SiH₃)(OH)–SiH₃ with each etchant"], "structures_ang": {"the separate cluster": ["O -0.604 0.955 -1.880", "Si -0.245 0.075 -0.496", "Si -0.533 1.563 1.290", "Si 1.954 -0.762 -0.576", "As -1.723 -1.800 -0.321", "H -0.540 0.503 -2.735", "H 0.369 2.744 1.198", "H -0.238 0.842 2.557", "H -1.940 2.046 1.335", "H 2.278 -1.454 0.701", "H 2.108 -1.738 -1.690", "H 2.938 0.335 -0.781", "H -1.033 -2.283 0.953", "H -2.791 -1.025 0.446"], "the reactants' complex": ["O -0.452 -1.170 0.018", "Si 1.122 -0.742 0.386", "Si 2.626 -1.692 -1.153", "As 1.349 1.638 0.230", "Si 1.499 -1.457 2.585", "O -3.082 2.250 -0.041", "O -2.390 0.105 1.511", "O -1.255 -0.604 -2.443", "O -1.302 2.094 -2.118", "H -1.705 -0.390 1.000", "H 2.483 -3.173 -1.200", "H 2.380 -1.159 -2.521", "H 4.023 -1.364 -0.765", "H 2.837 1.594 0.564", "H 0.928 1.897 1.673", "H 2.869 -1.055 3.001", "H 1.372 -2.932 2.739", "H 0.518 -0.804 3.494", "H -4.001 2.109 -0.317", "H -2.865 1.476 0.538", "H -1.939 0.385 2.322", "H -0.447 2.259 -1.682", "H -0.584 -0.832 -3.105", "H -0.757 -1.000 -0.923", "H -1.965 2.179 -1.386", "H -1.261 0.390 -2.407"], "saddle 1": ["O 0.289 0.495 1.324", "Si 0.070 0.811 -0.307", "Si 0.889 2.877 -1.043", "As 0.487 -1.083 -1.689", "Si 3.427 0.713 0.164", "O -1.249 -1.188 2.805", "O -1.634 0.890 -0.244", "O -2.261 -3.176 -0.663", "O -2.843 -1.156 0.828", "H 1.263 0.455 1.464", "H 1.306 3.729 0.102", "H -0.173 3.625 -1.785", "H 2.034 2.703 -1.970", "H -0.554 -0.654 -2.722", "H 1.646 -0.475 -2.459", "H 4.313 -0.261 0.938", "H 3.956 0.410 -1.229", "H 4.237 1.976 0.429", "H -0.618 -0.553 2.379", "H -1.580 -0.738 3.598", "H -2.625 -1.973 0.248", "H -2.081 1.183 -1.054", "H -1.360 -3.025 -1.003", "H -2.205 -4.006 -0.161", "H -2.281 -1.235 1.694", "H -2.449 -0.345 0.358"], "intermediate 1": ["O -0.272 1.110 1.416", "Si -0.784 -0.131 0.406", "Si -1.785 -1.824 1.696", "As -2.221 0.973 -1.121", "Si 1.768 -3.332 0.823", "O 0.694 3.445 0.397", "O 0.470 -0.729 -0.483", "O 1.811 0.780 -2.230", "O 0.489 2.892 -2.050", "H 0.196 0.876 2.234", "H -3.042 -1.290 2.293", "H -0.916 -2.294 2.808", "H -2.137 -2.981 0.834", "H -3.365 1.099 -0.123", "H -2.731 -0.338 -1.705", "H 2.962 -4.049 0.203", "H 0.882 -4.551 1.039", "H 2.306 -3.213 2.243", "H 0.122 4.181 0.667", "H 0.324 2.640 0.841", "H 0.941 -1.588 -0.093", "H 1.345 0.153 -1.608", "H 1.059 2.003 -2.171", "H 1.757 0.374 -3.110", "H -0.447 2.625 -2.165", "H 0.575 3.170 -1.041"], "saddle 2": ["O -0.423 1.181 1.450", "Si -0.863 -0.087 0.443", "Si -1.794 -1.832 1.715", "As -2.329 0.939 -1.111", "Si 1.825 -3.159 0.873", "O 0.551 3.520 0.353", "O 0.436 -0.638 -0.417", "O 1.625 0.716 -2.251", "O 0.462 2.836 -2.172", "H 0.034 0.975 2.281", "H -3.080 -1.365 2.302", "H -0.913 -2.270 2.830", "H -2.079 -2.999 0.840", "H -3.488 0.998 -0.124", "H -2.761 -0.405 -1.688", "H 3.070 -3.787 0.262", "H 1.004 -4.427 1.057", "H 2.327 -3.013 2.302", "H 0.236 2.704 0.812", "H 1.455 3.662 0.674", "H 0.945 -1.496 -0.016", "H 1.174 0.131 -1.546", "H 1.057 1.754 -2.242", "H 1.487 0.285 -3.112", "H -0.483 2.634 -2.306", "H 0.525 3.142 -1.207"], "the products' complex": ["O 2.518 0.505 -0.033", "Si 1.195 -0.059 0.778", "Si 1.881 -0.574 2.959", "As 0.354 -1.942 -0.431", "Si -2.974 -0.284 1.688", "O -0.340 0.068 -3.120", "O 0.006 1.074 0.910", "O 2.232 1.004 -2.668", "O -1.308 1.892 -1.289", "H 2.431 0.698 -1.007", "H 2.387 0.621 3.690", "H 2.965 -1.592 2.924", "H 0.740 -1.140 3.727", "H -0.414 -2.515 0.751", "H 1.597 -2.784 -0.170", "H -2.655 -0.614 0.280", "H -1.949 -0.856 2.592", "H -4.297 -0.868 2.031", "H -0.713 -0.110 -3.998", "H -0.346 -0.786 -2.647", "H -3.043 1.187 1.862", "H -0.494 1.364 0.098", "H 2.229 1.960 -2.831", "H 1.327 0.702 -2.914", "H -1.062 1.258 -2.003", "H -2.266 1.793 -1.181"], "saddle 3": ["O 1.142 0.455 1.051", "Si 0.832 0.107 -0.600", "Si -1.355 0.108 -1.467", "As 0.701 2.752 -0.767", "Si 2.564 0.085 -2.185", "O -0.910 -2.497 1.465", "O 0.891 -1.658 -0.165", "O -2.319 -0.707 2.282", "O -0.970 1.485 2.364", "H 1.357 -0.338 1.568", "H -1.396 0.902 -2.729", "H -1.935 -1.234 -1.780", "H -2.306 0.763 -0.523", "H 2.179 3.021 -0.481", "H 0.884 2.934 -2.274", "H 3.753 0.828 -1.679", "H 2.129 0.746 -3.445", "H 3.058 -1.276 -2.568", "H -1.468 -3.130 0.983", "H -1.622 -1.567 1.877", "H 0.881 -2.248 -0.934", "H -0.192 -2.176 0.802", "H -1.812 0.184 2.321", "H -2.589 -0.920 3.191", "H -1.352 2.179 1.803", "H -0.144 1.202 1.889"], "intermediate 2": ["O 1.150 0.415 1.050", "Si 0.854 0.053 -0.603", "Si -1.331 0.020 -1.471", "As 0.638 2.714 -0.753", "Si 2.587 0.124 -2.185", "O -1.035 -2.494 1.362", "O 0.960 -1.695 -0.178", "O -2.318 -0.611 2.382", "O -0.926 1.461 2.350", "H 1.376 -0.375 1.568", "H -1.403 0.858 -2.702", "H -1.869 -1.328 -1.832", "H -2.300 0.607 -0.501", "H 2.098 3.031 -0.428", "H 0.849 2.923 -2.253", "H 3.743 0.917 -1.678", "H 2.119 0.771 -3.442", "H 3.142 -1.211 -2.577", "H -1.624 -3.019 0.797", "H -1.759 -1.400 1.940", "H 0.971 -2.283 -0.948", "H -0.267 -2.215 0.771", "H -1.749 0.286 2.372", "H -2.493 -0.847 3.310", "H -1.310 2.143 1.775", "H -0.103 1.156 1.873"], "held point 1": ["O -0.319 -1.253 0.559", "Si 0.018 -0.469 -0.906", "Si 1.218 -1.711 -2.478", "As 0.545 1.829 -0.595", "Si 2.988 -0.676 0.340", "O -0.586 2.168 2.679", "O -1.619 -0.448 -1.397", "O -3.510 0.568 0.284", "O -1.912 0.022 2.179", "H 0.524 -1.448 1.010", "H 1.573 -3.052 -1.941", "H 0.425 -1.945 -3.727", "H 2.459 -1.001 -2.877", "H 1.798 1.830 -1.453", "H -0.358 2.356 -1.710", "H 3.958 0.138 -0.496", "H 3.823 -1.940 0.492", "H 3.287 -0.055 1.699", "H 0.083 2.047 3.372", "H -2.914 0.190 -0.414", "H -1.777 -0.101 -2.288", "H -0.076 2.300 1.853", "H -2.649 0.283 1.501", "H -4.313 0.024 0.268", "H -1.399 0.878 2.425", "H -1.270 -0.535 1.623"]}, "run_times": ["search by a learned potential (OrbMol-v2) plus a model of solvation (26 atoms): 569 s on 32 vCPUs (AMD EPYC).", "convergence of saddles, with the descents to their ends, by B3LYP-D4 in C-PCM water, in PySCF, 8 runs (26 atoms): 581 to 1,392 s each on 8 vCPUs (AMD EPYC, Intel Xeon).", "relaxation of the lowest candidates by B3LYP-D4 in C-PCM water, in PySCF, 4 runs (26 atoms): 386 to 566 s each on 8 vCPUs (AMD EPYC, Intel Xeon).", "vibrations by B3LYP-D4 in C-PCM water, in PySCF, 10 runs (14 to 26 atoms): 140 to 910 s each on 16 vCPUs (AMD EPYC).", "def2-TZVPD single points in PySCF, in four functionals in SMD water, and in ωB97M-V also in C-PCM and a vacuum, 16 runs (3 to 26 atoms): 18 to 1,040 s each on 4 vCPUs (AMD EPYC).", "search by a learned potential (OrbMol-v2) plus a model of solvation, 5 runs (12 to 26 atoms): 17 to 825 s each on 16 vCPUs (AMD EPYC, Intel Xeon).", "relaxed scan of a bond by B3LYP-D4 in C-PCM water, in PySCF (26 atoms): 391 s on 8 vCPUs (Intel Xeon).", "relaxation of the lowest candidates by B3LYP-D4 in C-PCM water, in PySCF, 5 runs (3 to 14 atoms): 15 to 147 s each on 4 vCPUs (AMD EPYC).", "vibrations by B3LYP-D4 in C-PCM water, in PySCF, 4 runs (3 to 12 atoms): 7 to 235 s each on 4 vCPUs (AMD EPYC, Intel Xeon).", "search by a learned potential (OrbMol-v2) plus a model of solvation, 2 runs (3 to 5 atoms): 10 to 16 s each on 4 vCPUs (AMD EPYC)."]}